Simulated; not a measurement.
{"formula": "Rh7Al3", "space_group": "C2/m", "property": "relaxed structure and formation energy", "method": {"name": "r²SCAN", "program": "dft", "known_error": "On alloys and other crystals with few anions or none in our tests, it missed measured formation enthalpies by 0.05 eV per atom and volumes by 1.5% on average. Its competing phases and elements may have used any of our builds. Put on one zero, their energies agreed within 0.13 meV per atom in nine of ten, but about one magnetic run in fifty ended in another state."}, "notes": ["A learned potential took the relaxation's first steps, and DFT finished it. No distortion of lower symmetry was looked for, except any that an order of spins or orbitals brings, so the crystal may be unstable against one.", "The hull is built from a list of measured and predicted phases of these elements, in the same method. Most of those were relaxed by a learned potential and then loosely by DFT, which in a few left the potential's cell as it was.", "In our tests the cohesive energies of 22 transition metals missed by 0.4 eV per atom on average, and a compound carries its elements' errors in proportion.", "The states at the Fermi level are averaged over about 0.1 eV.", "A label such as Rh1 counts that element's sites, in the structure's order.", "The formation energy is relative to fcc Rh and fcc Al.", "Our list of phases has no other structure of this formula, so none was compared."], "values": {"formation_energy_eV_per_atom": -0.617, "energy_above_hull_meV_per_atom": 83, "cohesive_energy_eV_per_atom": 5.5, "band_gap_eV": 0.0, "states_at_fermi_level_per_eV_per_atom": 0.61, "unenhanced_sommerfeld_coefficient_mJ_per_K2_per_mol_of_atoms": 1.43, "density_g_per_cm3": 9.78, "volume_Å3_per_atom": 13.61, "magnetic_order": "none", "dimensions_of_bonding": 3, "is_polar": false, "nearest_neighbours_Å": {"Rh–Al": 2.48}, "neighbours": {"Rh1": "4 Al (2 at 2.48 and 2 at 2.60 Å) and 8 Rh (4 at 2.75 and 4 at 2.80 Å) [cuboctahedron]", "Rh2": "5 Al at 2.51 to 2.70 Å and 8 Rh at 2.77 to 2.92 Å", "Rh3": "5 Al (2 at 2.52, 1 at 2.53 and 2 at 3.00 Å) and 8 Rh at 2.64 to 2.91 Å", "Rh4": "4 Al (2 at 2.52 and 2 at 2.87 Å) and 9 Rh at 2.64 to 2.96 Å", "Al1": "12 Rh (8 at 2.52 to 2.66 and 4 at 3.00 Å) [distorted cuboctahedron]", "Al2": "10 Rh at 2.48 to 2.87 Å"}, "shortest_distances_of_other_pairs_Å": {"Al–Al": 3.18}, "lowest_mixture_of_other_formulas": [{"formula": "RhAl", "space_group": "Pm-3m", "share_of_atoms": 0.6, "formation_energy_eV_per_atom": -1.167, "structure_is_from": "the Materials Project"}, {"formula": "Rh", "share_of_atoms": 0.4}], "energy_above_that_mixture_meV_per_atom": 83}, "structure": {"cell": {"a": 13.262, "b": 4.08, "c": 5.204, "beta": 104.87}, "sites": [["Rh", "2a", 0, 0, 0], ["Rh", "4i", 0.2073, 0, 0.643], ["Rh", "4i", 0.3802, 0, 0.1173], ["Rh", "4i", 0.416, 0, 0.6403], ["Al", "2c", 0, 0, 0.5], ["Al", "4i", 0.1935, 0, 0.151]], "relaxed_in": "r²SCAN", "before_relaxation": {"source": "a calculated one from the Open Quantum Materials Database", "space_group": "C2/m", "cell": {"a": 13.405, "b": 4.115, "c": 5.265, "beta": 104.81}, "sites": [["Rh", "2a", 0, 0, 0], ["Rh", "4i", 0.2073, 0, 0.644], ["Rh", "4i", 0.3799, 0, 0.1172], ["Rh", "4i", 0.4159, 0, 0.6401], ["Al", "2c", 0, 0, 0.5], ["Al", "4i", 0.1929, 0, 0.1532]]}}, "notes_on_the_results": {"notes": ["No lower state came from starting with parallel or opposed spins."]}, "run_times": {"relaxation_and_ground_state": ["The learned potential PET-MAD, first guess at the structure, which DFT may not use (10 atoms): 21 s on 4 vCPUs (Intel Xeon).", "r²SCAN single point, 2 runs (10 atoms): 26 s (240 k-points, light settings) and 37 s (72 k-points, spin-polarised) on 4 vCPUs (Intel Xeon).", "r²SCAN single point, 11 runs (10 atoms): from 6 s to 9 s (both of those: 240 k-points, spin-polarised, light settings) on 16 vCPUs (AMD EPYC), summing to 77 s.", "r²SCAN relaxation (10 atoms, 315 k-points, 6 steps): 11 s on 16 vCPUs (AMD EPYC).", "r²SCAN single point with band energies (10 atoms, 360 k-points, bands at 432 k-points): 10 s on 16 vCPUs (AMD EPYC).", "Together these used 32 vCPU-minutes."]}}